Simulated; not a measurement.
{"formula": "Y2O3", "space_group": "Pnma", "property": "point defect", "of": {"defect": "Y vacancy", "site": ["Y", "4c", 0.1822, 0.25, 0.198]}, "method": {"name": "HSE06 supercell at one k-point, with the atoms held where r²SCAN left them after a search in PBEsol, and corrected for its size", "program": "VASP 6.6.1, with our DFT code for the band gap and the permittivities, and pydefect 0.10.1 for the correction", "known_error": "This sort of defect wasn't checked systematically, but donors' levels deeper than 0.1 eV were 0.3 eV from measured ones on average, and anion vacancies' 0.5 eV; it binds localised holes less deeply than our study in r²SCAN, by up to 2 eV in the widest gaps."}, "notes": ["At a charge of −1 or above, the vacancy's holes can bond the anions around it in many ways. So further starting structures brought those anions together, or moved one towards the empty site. The most promising new structures, if any, were also relaxed in r²SCAN, and count where it finds them clearly lower. A still lower one isn't ruled out.", "Each charge's spin was chosen at a k-point that splits degenerate levels, and in PBEsol unless another came close there, so a higher one may be the true one.", "The remaining notes are on the crystal's structure and ground state.", "The gap in r²SCAN is typically 20 to 30% too narrow, by our tests."], "caution": "Some of these results are doubtful; see the notes after them.", "values": {"host_band_gap_eV": 4.28, "stable_charges": null, "transition_levels": [{"charges": "+1/-1", "above_valence_band_eV": null, "below_conduction_band_eV": null}, {"charges": "-1/-3", "above_valence_band_eV": 0.99, "below_conduction_band_eV": 3.29}]}, "structure": {"cell": {"a": 5.975, "b": 3.315, "c": 12.926}, "sites": [["Y", "4c", 0.1822, 0.25, 0.198], ["Y", "4c", 0.2594, 0.25, 0.9492], ["O", "4c", 0.0255, 0.25, 0.3916], ["O", "4c", 0.1287, 0.25, 0.7806], ["O", "4c", 0.3614, 0.25, 0.5631]], "relaxed_in": "r²SCAN", "starting_structure": "a calculated one from the Materials Cloud three-dimensional crystals database, as copied in the data set Massive Atomic Diversity"}, "ground_state": {"method": "r²SCAN", "program": "our DFT code", "energy_above_hull_meV_per_atom": 101, "magnetic_order": "none"}, "notes_on_the_results": {"notes": ["Charges from +1 to −3 were calculated, in a supercell of 120 atoms whose images lie 11.6 Å apart. There, at one mean-value k-point, away from Γ, VASP relaxed 42 defect structures with PBEsol, and then, with r²SCAN, the best at each charge that the defect held. A relaxation stops, often at its first step in the second functional, once it is predicted to gain under 4 meV more in the first or 8 meV in the second, and that gain is counted. One that runs out of steps may have up to 50 meV left. The size correction (after Kumagai and Oba) uses a static permittivity of 20 to 31 by axis. Of two sites it is on the one that is lowest at a charge of −3, by 1.45 eV in PBEsol. Its other charges were started only there, and on another site its levels may differ.", "VASP then ran HSE06 on four of the defect's structures and on the perfect cell, with the atoms held. Those are the states that were stable in r²SCAN or might become so, and the hybrid hasn't tested any other charge. The valence-band top is the perfect cell's highest level, moved by r²SCAN's step from its k-point to the true top, and the gap of 4.3 eV is HSE06's by our DFT code.", "As the Fermi level rises through the gap, the defect's charge seems to go from +1 to −1, then −3. (+1/−1) isn't settled: at a charge of 0, its hole might trap itself in so polar a crystal, and no distortion that would trap it was calculated. Whatever that state's energy, the charges +1 and −1 cross 0.83 eV above the valence-band top and 3.45 eV below the conduction-band bottom, so the acceptor level is at least that deep. The charge of +1 may not be stable at all, since the state at a charge of 0 may lie lower. (−1/−3) lies 0.99 eV above the valence-band top and 3.29 eV below the conduction-band bottom. It takes more than one electron at once, but there the charge −2 lies 0.09 eV higher, so near that a negative U isn't shown.", "Counting from the valence-band top, the study from r²SCAN's energies, in the same gap, has (+1/−2) unsettled at 0.87 eV; (−2/−3) at 1.17 eV. That study's energy at a charge of −2 isn't plain r²SCAN's, whose self-interaction tends to spread a carrier. The trapped hole's energy is taken from its orbital, as calculated in the same structure without that carrier.", "At a charge of −3, its 8 nearest O (at first 2.27 to 2.67 Å away) move about 0.2 Å outwards. At a charge of −1, its 8 nearest O (at first 2.27 to 2.67 Å away) move by up to 0.3 Å outwards and 0.2 Å inwards, and two O have formed a bond of 1.53 Å. At a charge of +1, with two unpaired electrons and 86% of the atoms' spin on four O, its 8 nearest O (at first 2.27 to 2.67 Å away) move by up to 0.3 Å outwards and 0.3 Å inwards, and two O have formed a bond of 1.52 Å.", "At a charge of −1, HSE06 leaves a force of 1.0 eV/Å, net of any in the perfect cell, on an atom, so that state might gain up to some tenths of an eV by relaxing. With self-interaction taken out, the study in r²SCAN traps a hole 1.17 eV from the valence-band top, at a charge of −2. Methods can differ by half an eV or more on such a carrier, even on one structure.", "HSE06 often makes so wide a gap too narrow, by a few tenths of an eV or, in the widest, by over 2 eV, so levels may lie further from one edge or both than is given, and one just inside the true gap may be missed.", "The remaining notes are on the crystal's structure and ground state.", "The crystal lies 101 meV per atom above another structure of this formula, a measured one (COD 1513300) in space group Ia-3."]}, "run_times": {"this_property": ["Our DFT code, r²SCAN single point (20 atoms, 36 k-points): 11 s on 4 vCPUs (AMD EPYC).", "Our DFT code, HSE06 single point with band energies (20 atoms, 24 k-points, bands at 2 k-points): 54 s on 16 vCPUs (AMD EPYC).", "Our DFT code, r²SCAN single point with band energies (20 atoms, 135 k-points, bands at 4 k-points): 18 s on 4 vCPUs (AMD EPYC).", "Our DFT code, r²SCAN DFPT Γ-point phonons, permittivity and Born charges with their ground state (20 atoms, 36 k-points, further k-points of its own for the field's response): 48 s on 16 vCPUs (AMD EPYC).", "pydefect, finite-size charge corrections, 55 runs: 2 to 9 s each on 4 vCPUs, summing to 2.9 min.", "Its runs, timed or not, include those on the perfect crystal, and the semilocal search for the defect's structures."]}}